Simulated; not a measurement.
{"formula": "KAlTe2", "space_group": "C2/c", "property": "refractive index and optical absorption", "method": {"name": "r²SCAN+rVV10 by independent particles, moved to HSE06's gap, without excitons, local fields, phonons or spin–orbit coupling", "program": "dft", "known_error": "In our tests on 54 crystals with direct gaps over 1.2 eV, it missed the refractive index measured below the gap by 3% on average, while Abbe numbers were about a quarter too high, and absorption near the edge was often only half the measured."}, "notes": ["If p, d or f levels of Te form a band edge, spin–orbit coupling mixes them, which can brighten a weak or forbidden transition, though not one that parity forbids, and can shrink the spread between polarisations.", "The onsets share the error of HSE06's gap. In our tests on 150 semiconductors to which it gave 1 to 4 eV, HSE06 missed the measured gap by 0.3 eV on average, and was up to about 1 eV too narrow in ionic ones.", "The remaining notes are on the crystal's structure and ground state.", "A real form can lie above another if it is made at high pressure or temperature. DFT can also misrank two forms, as r²SCAN puts rutile above anatase, and hcp Co above bcc.", "The gap in r²SCAN+rVV10 is typically 20 to 30% too narrow, by our tests."], "caution": "Some of these results are doubtful; see the notes after them.", "structure": {"cell": {"a": 11.81, "b": 11.813, "c": 16.384, "beta": 100.34}, "sites": [["K", "8f", 0.0343, 0.1864, 0.3884], ["K", "8f", 0.2174, 0.4373, 0.1177], ["Al", "8f", 0.101, 0.1892, 0.6597], ["Al", "8f", 0.1461, 0.4364, 0.8397], ["Te", "4e", 0, 0.4277, 0.25], ["Te", "4e", 0, 0.9463, 0.25], ["Te", "8f", 0.0479, 0.3129, 0.9399], ["Te", "8f", 0.2032, 0.0622, 0.5627], ["Te", "8f", 0.2407, 0.1873, 0.2503]], "relaxed_in": "r²SCAN+rVV10", "starting_structure": "a calculated one from the Materials Project"}, "values": {"refractive_index_at_long_wavelengths": 2.3, "electronic_permittivity": 5.3, "refractive_index_at_589_nm": 2.45, "refractive_index_at_589_nm_by_polarisation": {"perpendicular to the ab plane": 2.41, "along a": 2.47, "along b": 2.47}, "birefringence_at_long_wavelengths": 0.038, "birefringence_at_589_nm": 0.061, "abbe_number": 11, "onset_of_direct_absorption_at_1_per_μm_eV": 3.17, "onset_above_band_gap_eV": 0.33, "onset_of_direct_absorption_at_10_per_μm_eV": 3.78, "direct_absorption_at_589_nm_per_μm": 0, "efficiency_of_an_ideal_solar_cell_0.5_μm_thick_by_direct_absorption_percent": 2.8}, "ground_state": {"method": "r²SCAN+rVV10", "program": "dft", "energy_above_hull_meV_per_atom": 10, "magnetic_order": "none"}, "notes_on_the_results": {"notes": ["Every transition is moved up by 0.36 eV, which makes the least direct gap 2.84 eV, as in HSE06. That is also its band gap.", "The transition across r²SCAN+rVV10's least direct gap, at Γ, is forbidden or nearly so: its Kane energy 2|p|²/m is under 0.01 eV. The first transition at that point whose mean Kane energy is 1 eV or more lies 0.26 eV higher.", "Direct absorption that is under 1 per μm, but can still matter in a thick piece, begins at the least direct gap of 2.84 eV.", "Some polarisation reaches 1 per μm at 3.14 eV, and at 3.46 eV all of them do, a spread of 0.33 eV. The first polarisation lies along b and the last perpendicular to the ab plane, 90° apart.", "Up to 10 eV, the mean ε₂, smoothed by 0.1 eV, has a peak of 11 at 5.9 eV.", "Sunlight (AM1.5G) offers 2.8 mA/cm² above the band gap of 2.84 eV, of which a film 500 nm thick on a mirror, with no reflection at its front, absorbs 1.2. With only the radiative loss of a perfect absorber with that gap, a film's efficiency would be 2.8%.", "Spin–orbit coupling, which is left out, narrows the least direct gap by 0.07 eV, and may move the onsets by as much.", "The remaining notes are on the crystal's structure and ground state.", "The crystal lies 10 meV per atom above another structure of this formula, one from the Materials Project in space group I4/mcm."]}, "run_times": {"this_property": ["HSE06 single point with band energies (32 atoms, 4 k-points, bands at 3 k-points): 44 s on 32 vCPUs (Intel Xeon).", "r²SCAN+rVV10 single point with independent-particle optics (32 atoms, 18 k-points, 366 bands, k·p interpolation between the k-points): 2.6 min on 16 vCPUs (Intel Xeon).", "r²SCAN+rVV10 single point with independent-particle optics (32 atoms, 18 k-points, 1 k-point for the optics, 64 empty bands): 63 s on 16 vCPUs (Intel Xeon).", "Together these used 82 vCPU-minutes."]}}